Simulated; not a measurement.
{"formula": "(NH4)2Mg3(SO4)3(OH)2·2H2O", "space_group": "Cmc2_1", "property": "refractive index and optical absorption", "method": {"name": "r²SCAN+rVV10 by independent particles, moved to HSE06's gap, without excitons, local fields, phonons or spin–orbit coupling", "program": "dft", "known_error": "In our tests on 54 crystals with direct gaps over 1.2 eV, it missed the refractive index measured below the gap by 3% on average, while Abbe numbers were about a quarter too high, and absorption near the edge was often only half the measured."}, "notes": ["Local fields would lower the index and the absorption most for light polarised perpendicular to its layers. In our tests on four layered semiconductors, that index less the one within the layers was 0.2 to 0.6 too high, so a large birefringence may be half the real one, and a small one many times too small or of the wrong sign.", "The onsets share the error of HSE06's gap. In our tests on 19 crystals other than halides to which it gave over 6 eV, HSE06 missed the measured gap, mostly an edge of absorption, by 0.65 eV on average, and was usually too narrow.", "The remaining notes are on the crystal's structure and ground state.", "The gap in r²SCAN+rVV10 is typically 20 to 30% too narrow, by our tests."], "structure": {"cell": {"a": 17.955, "b": 7.447, "c": 9.773}, "sites": [["N", "8b", 0.1943, 0.0357, 0.0023], ["H", "4a", 0, 0.1958, 0.5068], ["H", "4a", 0, 0.473, 0.7565], ["H", "8b", 0.084, 0.1664, 0.7125], ["H", "8b", 0.1631, 0.2575, 0.7113], ["H", "8b", 0.1571, 0.0532, 0.5458], ["H", "8b", 0.219, 0.0207, 0.4177], ["H", "8b", 0.1677, 0.1528, 0.9777], ["H", "8b", 0.2354, 0.059, 0.0731], ["Mg", "4a", 0, 0.1984, 0.26], ["Mg", "8b", 0.085, 0.4602, 0.5432], ["S", "4a", 0, 0.1879, 0.939], ["S", "8b", 0.1725, 0.2994, 0.2694], ["O", "4a", 0, 0.0772, 0.8125], ["O", "4a", 0, 0.0707, 0.0606], ["O", "4a", 0, 0.3074, 0.4555], ["O", "4a", 0, 0.4531, 0.1753], ["O", "8b", 0.0672, 0.3026, 0.9363], ["O", "8b", 0.1136, 0.1605, 0.2592], ["O", "8b", 0.1189, 0.2325, 0.6549], ["O", "8b", 0.1605, 0.4091, 0.3931], ["O", "8b", 0.1711, 0.413, 0.1447], ["O", "8b", 0.2455, 0.209, 0.279]], "relaxed_in": "r²SCAN+rVV10", "starting_structure": "a measured one from the Crystallography Open Database"}, "values": {"refractive_index_at_long_wavelengths": 1.56, "electronic_permittivity": 2.44, "refractive_index_at_589_nm": 1.57, "refractive_index_at_589_nm_by_polarisation": {"along a": 1.58, "along b": 1.57, "along c": 1.57}, "birefringence_at_long_wavelengths": 0.006, "birefringence_at_589_nm": 0.006, "abbe_number": 89, "onset_of_direct_absorption_at_1_per_μm_eV": 8.13, "onset_above_band_gap_eV": 0.9, "onset_of_direct_absorption_at_10_per_μm_eV": 9.43, "direct_absorption_at_589_nm_per_μm": 0, "efficiency_of_an_ideal_solar_cell_0.5_μm_thick_by_direct_absorption_percent": 0.0}, "ground_state": {"method": "r²SCAN+rVV10", "program": "dft", "energy_above_hull_meV_per_atom": 0, "magnetic_order": "none"}, "notes_on_the_results": {"notes": ["Every transition is moved up by 1.31 eV, which makes the least direct gap 7.23 eV, as in HSE06. That is also its band gap.", "The transition across r²SCAN+rVV10's least direct gap, at Γ, is forbidden or nearly so: its Kane energy 2|p|²/m is under 0.01 eV. The first transition at that point whose mean Kane energy is 1 eV or more lies 1.22 eV higher.", "Direct absorption that is under 1 per μm, but can still matter in a thick piece, begins at the least direct gap of 7.23 eV.", "Some polarisation reaches 1 per μm at 8.00 eV, and at 8.27 eV all of them do, a spread of 0.27 eV. By axis, it is first reached at 8.10 eV along a, 8.27 eV along b and 8.00 eV along c.", "Up to 14 eV, the mean ε₂, smoothed by 0.1 eV, has a peak of 2.8 at 11.7 eV."]}, "run_times": {"this_property": ["HSE06 single point with band energies (76 atoms, 12 k-points, bands at 4 k-points): 45 s on 32 vCPUs (AMD EPYC).", "r²SCAN+rVV10 single point with independent-particle optics (76 atoms, 36 k-points, 346 bands, k·p interpolation between the k-points): 1.7 min on 16 vCPUs (AMD EPYC).", "r²SCAN+rVV10 single point with independent-particle optics (76 atoms, 36 k-points, 1 k-point for the optics, 125 empty bands): 60 s on 16 vCPUs (AMD EPYC).", "Together these used 67 vCPU-minutes."]}}